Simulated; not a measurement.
{"formula": "FeSi", "space_group": "P2_13", "property": "the elastic constants, and the bulk, shear and Young's moduli", "method": {"name": "small strains, starting from the crystal as relaxed in RPBE", "program": "our DFT code", "run_in": "RPBE", "as_run": ["Our DFT code strained the relaxed crystal, in RPBE."], "in_general": "The cell is strained slightly along each independent direction, its atoms are relaxed, and the elastic constants are read from the stresses, in the ground state's own method and magnetic order. The moduli are Hill's means for a dense polycrystal at 0 K. They say how a perfect crystal gives at first, and nothing of when it yields or breaks. Our DFT code, VASP or ABINIT gives the forces and stresses, and our own scripts fit the constants to them. Outside our DFT code they also relax the atoms, and they correct VASP's stress for its cutoff."}, "notes": ["Our DFT code strained the relaxed crystal, in RPBE."], "values": {"bulk_modulus_in_GPa": 207, "shear_modulus_in_GPa": 137, "Young's_modulus_in_GPa": 336}, "structure": {"cell": {"a": 4.475}, "sites": [["Fe", "4a", 0.1142, 0.1142, 0.1142], ["Si", "4a", 0.4093, 0.4093, 0.4093]], "relaxed_in": "RPBE", "starting_structure": "a calculated one from the Materials Project"}, "notes_on_the_results": {"notes": ["Elastic constants in GPa (atoms relaxed under strains of about 1%): C₁₁ = 367, C₁₂ = 128, C₄₄ = 150.", "A polycrystal, by Hill's mean: bulk modulus 207 GPa, shear modulus 137 GPa, Young's modulus 336 GPa, Poisson's ratio 0.23."]}, "run_times": {"this_calculation": ["Our DFT code, RPBE relaxation in a fixed cell for the elastic constants, 2 runs (8 atoms, 15×15×15 k-mesh): 83 s (4 steps) and 96 s (5 steps) on 16 vCPUs (AMD EPYC)."]}}